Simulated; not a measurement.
{"formula": "MgIn4Bi", "space_group": "Cmcm", "property": "electric field gradients and quadrupole couplings", "method": {"name": "r²SCAN", "program": "dft", "known_error": "In our tests on 74 crystals, 83 quadrupole couplings of various elements lay typically 10% from the measured ones, and within 25% four times in five, though small ones can be far off."}, "notes": ["The gradients are for atoms at rest. Vzz is the tensor's principal value of largest size. A coupling is the size of eQVzz/h, for the isotope's tabulated quadrupole moment Q (Stone, IAEA, INDC(NDS)-0833, 2021, and for Bi arXiv:2503.19488). A site's number counts its element's sites in the structure's order. The gradients are calculated with harder PAW data than usual, which can change the gradients at elements other than Bi by about a tenth.", "Spin–orbit coupling is left out, which can move the gradients at and beside In and Bi. In our tests it moved some heavy elements' by next to nothing, and Bi's in Bi₂Se₃ by over half.", "At Mg, In1 and In2, a coarser mesh of k-points may change the gradient by up to a quarter, or by 0.04 × 10²¹ V/m² where it is small."], "caution": "Some of these results are doubtful; see the notes after them.", "structure": {"cell": {"a": 6.217, "b": 20.383, "c": 5.129}, "sites": [["Mg", "4c", 0, 0.157, 0.25], ["In", "8g", 0.2396, 0.9544, 0.25], ["In", "8g", 0.2471, 0.2953, 0.25], ["Bi", "4c", 0, 0.6074, 0.25]], "relaxed_in": "r²SCAN", "starting_structure": "a calculated one from the Alexandria database"}, "values": {"sites": {"Mg": {"Vzz_1e21_V_per_m2": 0.78, "asymmetry": 0.22, "isotope": "25Mg", "quadrupole_coupling_size_MHz": 3.74, "highest_NQR_line_MHz": 1.11}, "In1": {"Vzz_1e21_V_per_m2": -3.78, "asymmetry": 0.45, "isotope": "115In", "quadrupole_coupling_size_MHz": 70.5, "highest_NQR_line_MHz": 11.5}, "In2": {"Vzz_1e21_V_per_m2": 5.84, "asymmetry": 0.55, "isotope": "115In", "quadrupole_coupling_size_MHz": 109, "highest_NQR_line_MHz": 17.7}, "Bi": {"Vzz_1e21_V_per_m2": 15.9, "asymmetry": 0.66, "Vzz_axis": "along c", "isotope": "209Bi", "quadrupole_coupling_size_MHz": 162, "highest_NQR_line_MHz": 26.0}}}, "ground_state": {"method": "r²SCAN", "program": "dft", "energy_above_hull_meV_per_atom": 116, "magnetic_order": "none"}, "notes_on_the_results": {"notes": ["At Bi, a coarser mesh of k-points changes the gradient by 12%.", "By Löwdin's projections, Bi's p orbital along the axis of Vzz holds 0.95 electrons, and the two across it 1.09 each on average. These counts move charge from anions to cations, so they compare only between sites with like neighbours, and to about 0.03 electron. In our tests an imbalance of under 0.2 electron followed the gradient poorly."]}, "run_times": {"this_property": ["r²SCAN single point with electric field gradients, 2 runs (12 atoms, 800 eV cutoff): 32 s (270 k-points) and 1.9 min (560 k-points) on 16 vCPUs (Intel Xeon).", "r²SCAN single point (12 atoms, 280 k-points): 11 s on 16 vCPUs (AMD EPYC).", "Together these used 42 vCPU-minutes."]}}